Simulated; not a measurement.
{"formula": "Ba4Pd4In", "space_group": "P4_2/n", "property": "relaxed structure and formation energy", "method": {"name": "r²SCAN", "program": "dft", "known_error": "On alloys and other crystals with few anions or none in our tests, it missed measured formation enthalpies by 0.05 eV per atom and volumes by 1.5% on average. Its competing phases and elements may have used any of our builds. Put on one zero, their energies agreed within 0.13 meV per atom in nine of ten, but about one magnetic run in fifty ended in another state."}, "notes": ["A learned potential took the relaxation's first steps, and DFT finished it. No distortion of lower symmetry was looked for, except any that an order of spins or orbitals brings, so the crystal may be unstable against one.", "The hull is built from a list of measured and predicted phases of these elements, in the same method. Most of those were relaxed by a learned potential and then loosely by DFT, which in a few left the potential's cell as it was.", "In our tests the cohesive energies of 22 transition metals missed by 0.4 eV per atom on average, and a compound carries its elements' errors in proportion.", "The states at the Fermi level are averaged over about 0.1 eV.", "The formation energy is relative to bcc Ba, fcc Pd (ferromagnetic in r²SCAN, unlike the real metal; the moments lower that metal by about 10 meV per Pd atom) and tetragonal In.", "Our list of phases has no other structure of this formula, so none was compared."], "values": {"formation_energy_eV_per_atom": -0.537, "energy_above_hull_meV_per_atom": 89, "cohesive_energy_eV_per_atom": 3.53, "band_gap_eV": 0.0, "states_at_fermi_level_per_eV_per_atom": 0.6, "unenhanced_sommerfeld_coefficient_mJ_per_K2_per_mol_of_atoms": 1.42, "density_g_per_cm3": 6.46, "volume_Å3_per_atom": 31.11, "magnetic_order": "none", "dimensions_of_bonding": 3, "is_polar": false, "nearest_neighbours_Å": {"Pd–In": 2.68, "Ba–Pd": 3.13}, "neighbours": {"Ba": "6 Pd at 3.13 to 3.69 Å, 1 In at 3.53 Å and 1 Ba at 3.79 Å", "Pd": "1 In at 2.68 Å, 1 Pd at 2.71 Å (In–Pd–Pd 129°) and 6 Ba at 3.13 to 3.69 Å", "In": "4 Pd at 2.68 Å and 4 Ba at 3.53 Å"}, "lowest_mixture_of_other_formulas": [{"formula": "Ba2Pd2In", "space_group": "C2/c", "share_of_atoms": 0.556, "formation_energy_eV_per_atom": -0.656, "structure_is_by_analogy": true}, {"formula": "BaPd", "space_group": "P6_3/mmc", "share_of_atoms": 0.444, "formation_energy_eV_per_atom": -0.589, "structure_is_from": "the Materials Project"}], "energy_above_that_mixture_meV_per_atom": 89}, "structure": {"origin_choice": 2, "cell": {"a": 9.412, "c": 6.322}, "sites": [["Ba", "8g", 0.0334, 0.6859, 0.1034], ["Pd", "8g", 0.0161, 0.3687, 0.4145], ["In", "2a", 0.25, 0.25, 0.25]], "relaxed_in": "r²SCAN", "before_relaxation": {"source": "a calculated one from the Alexandria database", "space_group": "P4_2/n", "origin_choice": 2, "cell": {"a": 9.489, "c": 6.428}, "sites": [["Ba", "8g", 0.0347, 0.6854, 0.1077], ["Pd", "8g", 0.0153, 0.3708, 0.4069], ["In", "2a", 0.25, 0.25, 0.25]]}}, "notes_on_the_results": {"notes": ["No lower state came from starting with parallel spins."]}, "run_times": {"relaxation_and_ground_state": ["The learned potential PET-MAD, first guess at the structure, which DFT may not use (18 atoms): 13 s on 4 vCPUs (Intel Xeon).", "r²SCAN single point, 2 runs (18 atoms): 22 s (54 k-points, light settings) and 46 s (16 k-points, spin-polarised) on 4 vCPUs (Intel Xeon).", "r²SCAN single point, 3 runs (18 atoms): from 14 s (54 k-points, spin-polarised, light settings) to 19 s (160 k-points) on 16 vCPUs (Intel Xeon), summing to 48 s.", "r²SCAN relaxation (18 atoms, 72 k-points, 5 steps): 17 s on 16 vCPUs (Intel Xeon).", "r²SCAN single point with band energies (18 atoms, 90 k-points, bands at 76 k-points): 42 s on 16 vCPUs (Intel Xeon).", "Together these used 34 vCPU-minutes."]}}